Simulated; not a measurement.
{"formula": "Cs2K2Cd3O5", "space_group": "P-1", "property": "Bader charges", "method": {"name": "r²SCAN, with Bader's analysis of the density", "program": "our DFT code", "known_error": "In our tests on over 100 crystals, our DFT code's and VASP's mean charges of an element differed by 0.01 e in the median, and by about 0.3 e at most, in perchlorates, where our DFT code's match a calculation with all the electrons."}, "notes": ["A Bader charge is not an oxidation state: in a salt it's usually smaller, and in an alloy it also counts how the atoms share the space.", "Our own script averages the atoms' charges, and gives any maximum of the density on a bond between two like atoms of a non-metal or metalloid to those atoms.", "The remaining notes are on the crystal's structure and ground state.", "The gap of an oxide of Zn, Cd, In or tetravalent Sn in r²SCAN is often half the real one."], "values": {"mean_charges_e": {"Cs": 0.79, "K": 0.81, "Cd": 1.09, "O": -1.29}, "mean_basin_volumes_Å3": {"Cs": 34.2, "K": 18.6, "Cd": 18.2, "O": 16.8}}, "structure": {"cell": {"a": 6.581, "b": 9.202, "c": 9.448, "alpha": 65.91, "beta": 73.74, "gamma": 71.68}, "sites": [["Cs", "2i", 0.0523, 0.0799, 0.1504], ["Cs", "2i", 0.3922, 0.2099, 0.7483], ["K", "2i", 0.0547, 0.4498, 0.1957], ["K", "2i", 0.2426, 0.0696, 0.4783], ["Cd", "2i", 0.123, 0.642, 0.4077], ["Cd", "2i", 0.4026, 0.6829, 0.9955], ["Cd", "2i", 0.4341, 0.6682, 0.6713], ["O", "2i", 0.1121, 0.7532, 0.1554], ["O", "2i", 0.1824, 0.7796, 0.5236], ["O", "2i", 0.2315, 0.3775, 0.4607], ["O", "2i", 0.3184, 0.4982, 0.907], ["O", "2i", 0.4332, 0.8657, 0.7589]], "relaxed_in": "r²SCAN", "starting_structure": "a calculated one from the Materials Project"}, "ground_state": {"method": "r²SCAN", "program": "our DFT code", "energy_above_hull_meV_per_atom": 0, "magnetic_order": "none"}, "run_times": {"this_property": ["Our DFT code, r²SCAN single point with Bader charges (24 atoms, 80 k-points): 27 s on 16 vCPUs (AMD EPYC)."]}}